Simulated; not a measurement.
{"step": "cyclo[C(CH3)(SiI)CHCHCHCH]* → (MeCp)* + SiI*", "abbreviations": {"MeCp": "methylcyclopentadienyl, C6H7"}, "face": "ScSi(010)", "about": "Part of a network of reactions for the thermal atomic layer deposition of ScSi on itself. The slab was cut from the crystal at rev-vdW-DF2's lattice (a = 3.975, b = 9.870, c = 3.658 Å), and is 7.6 Å thick, with its lowest 50% of atoms held and Sc and Si outermost. In rev-vdW-DF2 it had the lowest surface energy of 26 endings of 9 low-index faces that aren't polar, each in its smallest cell, at chemical potentials midway between those of the film's equilibria with its two neighbouring solids. In rev-vdW-DF2's tests of this slab with Cl, CO and an adatom, a finer k-mesh than the energies' moved an energy of adsorption by up to 0.01 eV (0.6%), a wider cell (where the site was the same) by 0.007 eV (0.3%), and more held layers by 0.02 eV (1.1%), where the percentages are of those energies' mean size. Its low work function can bring the program's warning of density in the vacuum, but 7.5 Å more vacuum moved the energies of HN(CH₃)₂, CH₃ and Br by at most 0.001 eV (0.1% of their binding).", "method": "Plane-wave PAW DFT in our DFT code. rev-vdW-DF2 made the structures and vibrations, from starts that learned potentials proposed, and r²SCAN+rVV10, optB88-vdW and RPBE are single points on those structures. optB88-vdW is close kin to rev-vdW-DF2, so their agreement shows little, and RPBE has no dispersion, so it binds large fragments too weakly. A star marks what is adsorbed. Each fragment is alone in its cell on a clean face, where a film that grows is crowded and rough. Energies are electronic, with no zero-point energy unless they say so. The slab is Sc32Si32, with its lowest 32 atoms held, in a cell of 1.16 nm² by 25 Å, with a dipole correction. Its k-mesh is 2×2 shifted for structures and 3×3 for energies, which are extrapolated from a Gaussian smearing of 0.2 eV. Each energy had a search for lower electronic states. rev-vdW-DF2's also tested for a magnet, and the other methods have spin only where it found one. Wavenumbers are with the slab held still, so by the reduced mass the stretch of a bond to one of its atoms is too low, by up to about half where that atom is much the lighter. Reactants and products are each at their lowest found, and apart, from runs that aren't among those timed here. Atoms count as bonded within 1.22 times the sum of their covalent radii plus 0.1 Å, and hollows of different stacking aren't told apart.", "search": "The learned potential PET-MAD began 18 scans and 40 guesses with the bonds half made, and refined the lowest. A second search began from a low pose of cyclo[C(CH3)(SiI)CHCHCHCH]* that DFT had relaxed. DFT tried 1 of the lowest paths, and a lower one may exist. Moves between sites and conformers are taken to be faster than the step. One calculator jumped between all these structures, which is the likely cause of any warning on its trajectory's energy.", "known_errors": ["Against 15 barriers of small molecules on Ru, Rh, Ir and NiAl, derived from measurements (three are those of functionals that match molecular beams, one of them RPBE), the mean absolute error was 0.41 eV (46% of the mean size) in rev-vdW-DF2, 0.50 (55%) in r²SCAN+rVV10, 0.35 (39%) in optB88-vdW and 0.16 (18%) in RPBE. On average rev-vdW-DF2 put the 7 from the gas 0.56 eV (77%) too low, the 5 splittings on the surface 0.29 eV (31%) too low and the 3 recombinations 0.28 eV (22%) too high. In rev-vdW-DF2, 29 differences between them of over 0.2 eV (0.87 on average) were 58% off, and 86% had the right sign. So rev-vdW-DF2 missed our pass mark (0.2 eV and 25%, with differences under 50% off and 85% right in sign). RPBE met it. Trends between faces are barely tested. No measured case had a halogen, a precursor or a large ligand, or was on Mo or a silicide.", "A random 162 steps were searched again on PET-MAD alone, about three times as hard and from another seed. In rev-vdW-DF2 its top was over 0.1 eV lower (about 14% of a typical barrier) in 24, and that much higher in 11. Only 10 of the lower ones were converged saddles that lead to the products, and those were at most 0.5 eV lower.", "As a test of the program alone, VASP made r²SCAN+rVV10 single points on the same structures for 1099 steps of smaller fragments without spin. Its barriers differed from our DFT code's by a mean 0.004 eV (0.6% of their mean size), and by at most 0.03."], "outcome": "On the lowest proposed path DFT couldn't converge this step's saddle, so the barrier is only an estimate, which may be too high or too low. The top is no stationary point: DFT relaxed it with its reacting coordinates held where PET-MAD's path was highest, and with springs on any other bond within the adsorbate that was about to part. ", "reaction_energy_eV": {"rev-vdW-DF2": -3.13, "r²SCAN+rVV10": -3.31, "optB88-vdW": -3.16, "RPBE": -3.29, "range": "0.18 eV, 6% of their mean size (0.18 eV without RPBE)", "signs": "agree"}, "in_rev-vdW-DF2": {"apart": {"cyclo[C(CH3)(SiI)CHCHCHCH]*": "Si to 2 Sc and 1 Si; I to 1 Sc; C to 1 Sc; H to 1 Sc; C to 2 Sc", "(MeCp)*": "C to 1 Sc (×6)", "SiI*": "Si to 2 Sc and 1 Si; I to 2 Sc"}, "at_the_top": {"bonds_to_the_slab_Å": {"C1–Sc(s)": [2.82], "C5–Sc(s)": [2.61], "Si6–Sc(s)": [2.68, 2.83], "Si6–Si(s)": [2.89], "I7–Sc(s)": [3.04, 3.38], "C8–Sc(s)": [2.36, 2.43], "C10–Sc(s)": [2.28]}, "own_bonds_Å": {"C1–C5": 1.54, "C5–Si6": 1.99, "Si6–I7": 2.9, "C5–C8": 1.6, "C8–C10": 1.52, "C10–C12": 1.47, "C5–C14": 1.53, "C12–C14": 1.36}, "bader_charge_e": -1.9, "bader_charges_e": {"C1": -0.04, "C5": -0.61, "Si6": 0.37, "I7": -0.58, "C8": -0.49, "C10": -0.36, "C12": -0.02, "C14": -0.07}, "work_function_eV": {"clean": 2.93, "with_it": 3.74}, "d_band_centre_of_the_bonded_atoms_when_clean_eV": 1.38, "largest_move_of_a_slab_atom_Å": 0.4, "wavenumbers_cm-1": "28 42 58 80 94 96 130 140 178 201 221 271 274 319 372 427 514 642 678 726 754 776 863 883 916 978 1003 1027 1070 1085 1130 1189 1287 1324 1350 1391 1454 1465 2725 2776 2780 2924 2983 3052 3082"}}, "notes": ["Past the top further bonds part, to give (MeCp)* + I* + Si*, so the path doesn't end at the equation's products, and any backward rate follows only from detailed balance."], "run_times": ["a search for a fragment's poses with the learned potential PET-MAD (79 atoms): 1,303 s on 16 vCPUs (Intel Xeon).", "a search for a step's saddles with the learned potential PET-MAD, 2 runs (79 atoms): 666 to 1,341 s each on 16 vCPUs (AMD EPYC, Intel Xeon).", "rev-vdW-DF2 search for a saddle and its ends in our DFT code, with the learned potential PET-MAD choosing the steps (79 atoms): 3,063 s on 16 vCPUs (AMD EPYC).", "rev-vdW-DF2 relaxation of a slab in our DFT code (64 atoms): 66 s on 16 vCPUs (Intel Xeon).", "rev-vdW-DF2 single point on a slab in our DFT code, with a search for lower electronic states, 3 runs (64 to 79 atoms): 26 to 271 s each on 16 vCPUs (AMD EPYC, Intel Xeon).", "r²SCAN+rVV10 single point on a slab in our DFT code, with a search for lower electronic states, 2 runs (64 to 79 atoms): 99 to 299 s each on 16 vCPUs (AMD EPYC, Intel Xeon).", "optB88-vdW single point on a slab in our DFT code, with a search for lower electronic states, 2 runs (64 to 79 atoms): 34 to 77 s each on 16 vCPUs (AMD EPYC, Intel Xeon).", "RPBE single point on a slab in our DFT code, with a search for lower electronic states, 2 runs (64 to 79 atoms): 48 to 103 s each on 16 vCPUs (Intel Xeon).", "rev-vdW-DF2 force constants of an adsorbate by finite differences in our DFT code, 3 runs (79 atoms): 636 to 797 s each on 16 vCPUs (AMD EPYC, Intel Xeon)."]}